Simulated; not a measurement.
{"formula": "Sr2ScRhO5", "space_group": "Cmc2_1", "property": "spin–orbit splittings at the band edges", "method": {"name": "r²SCAN with spin–orbit coupling", "program": "dft", "known_error": "In our tests on 11 semiconductors with no atom heavier than tellurium, r²SCAN's split-off energies were typically 5% under the measured ones (in Carrier and Wei, arXiv:cond-mat/0403409), while its gaps are usually too narrow, and its spin splittings have had only one test against measurement (Sakano et al., arXiv:1205.3005)."}, "notes": ["The bands, and so the gap, were made self-consistent with spin–orbit coupling, with no atom moved.", "Coordinates of k are in the reciprocal axes of the conventional cell.", "The remaining notes are on the crystal's structure and ground state.", "In our tests on compounds of Rh, Ir, Pd, Pt or Au with oxygen or a halogen, the gap in r²SCAN was typically 30 to 50% narrower than HSE06's, which may itself be too wide."], "values": {"r²SCAN_gap_without_the_coupling_eV": 1.36, "r²SCAN_gap_with_the_coupling_eV": 1.36, "valence_top_at": "near k = (0.47, 0, 0)", "conduction_bottom_at": "near k = (0.37, 1, 0)", "valence_spin_splitting_meV": 9, "conduction_spin_splitting_meV": 2}, "structure": {"cell": {"a": 3.411, "b": 13.345, "c": 10.604}, "sites": [["Sr", "4a", 0, 0.1055, 0], ["Sr", "4a", 0, 0.1411, 0.383], ["Sc", "4a", 0, 0.4627, 0.2158], ["Rh", "4a", 0, 0.2182, 0.6567], ["O", "4a", 0, 0.0645, 0.6255], ["O", "4a", 0, 0.2807, 0.0366], ["O", "4a", 0, 0.3063, 0.2752], ["O", "4a", 0, 0.3777, 0.6789], ["O", "4a", 0, 0.4989, 0.3938]], "relaxed_in": "r²SCAN", "starting_structure": "a calculated one from the Alexandria database"}, "ground_state": {"method": "r²SCAN", "program": "dft", "energy_above_hull_meV_per_atom": 117, "magnetic_order": "none"}, "notes_on_the_results": {"notes": ["Without the coupling, neither edge is a threefold level that lies clear of the other bands, so no split-off energy is given.", "Spins at the valence edge: the band's two branches lie 8.7 meV apart. The edge is a valley away from the k-points at which time reversal makes them meet, so it has no linear coefficient.", "Spins at the conduction edge: the band's two branches lie 2.2 meV apart. The edge is a valley away from the k-points at which time reversal makes them meet, so it has no linear coefficient."]}, "run_times": {"this_property": ["r²SCAN+SOC single point with band energies (18 atoms, 81 k-points, with a search for the band edges over many further k-points): 49 s on 16 vCPUs (AMD EPYC)."]}}